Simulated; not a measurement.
{"formula": "SiC", "space_group": "R3m", "property": "surface energy and band edges", "of": {"face": "(0 0 0 1)", "terminations": ["C, with Si at 0.62 Å beneath it as cut", "Si, with C at 0.63 Å beneath it as cut"], "pattern": "1 of 2 that end so"}, "method": {"name": "r²SCAN on a slab", "program": "dft"}, "notes": ["The cut breaks 12.2 Si–C (1.89 Å) bonds per nm², for the two new faces together.", "The slab's two sides differ, so its energy and stress are their means, and any pair of numbers is in the order of the terminations.", "The slab is bare and stoichiometric. A learned potential (PET-OMat) chose its cut.", "The remaining notes are on the crystal's structure and ground state.", "The gap in r²SCAN is typically 20 to 30% too narrow, by our tests."], "caution": "Some of these results are doubtful; see the notes after them.", "structure": {"cell": {"a": 3.078, "c": 128.457}, "sites": [["Si", "3a", 0, 0, 0], ["Si", "3a", 0, 0, 0.0392], ["Si", "3a", 0, 0, 0.0784], ["Si", "3a", 0, 0, 0.1177], ["Si", "3a", 0, 0, 0.1569], ["Si", "3a", 0, 0, 0.1961], ["Si", "3a", 0, 0, 0.2353], ["Si", "3a", 0, 0, 0.2745], ["Si", "3a", 0, 0, 0.3138], ["Si", "3a", 0, 0, 0.3922], ["Si", "3a", 0, 0, 0.4706], ["Si", "3a", 0, 0, 0.549], ["Si", "3a", 0, 0, 0.6275], ["Si", "3a", 0, 0, 0.6863], ["Si", "3a", 0, 0, 0.7647], ["Si", "3a", 0, 0, 0.8432], ["Si", "3a", 0, 0, 0.9216], ["C", "3a", 0, 0, 0.0147], ["C", "3a", 0, 0, 0.0539], ["C", "3a", 0, 0, 0.0931], ["C", "3a", 0, 0, 0.1324], ["C", "3a", 0, 0, 0.1716], ["C", "3a", 0, 0, 0.2108], ["C", "3a", 0, 0, 0.25], ["C", "3a", 0, 0, 0.2892], ["C", "3a", 0, 0, 0.3285], ["C", "3a", 0, 0, 0.4069], ["C", "3a", 0, 0, 0.4854], ["C", "3a", 0, 0, 0.5638], ["C", "3a", 0, 0, 0.6422], ["C", "3a", 0, 0, 0.701], ["C", "3a", 0, 0, 0.7795], ["C", "3a", 0, 0, 0.8579], ["C", "3a", 0, 0, 0.9363]], "relaxed_in": "r²SCAN", "starting_structure": "a measured one from the Crystallography Open Database", "slab": {"atoms": 68, "thickness_A": 85.6, "surface_cell": {"a": 3.08, "b": 3.08, "gamma": 120.0}}}, "values": {"mean_surface_energy_J_per_m2": null, "ionisation_energy_eV": null, "electron_affinity_eV": null}, "ground_state": {"method": "r²SCAN", "program": "dft", "energy_above_hull_meV_per_atom": 0, "magnetic_order": "none"}, "notes_on_the_results": {"notes": ["As cut, the slab has an electric field inside, from a polar cut or from charge that passes between its sides, and it wasn't relaxed. Another termination of this face needn't have one. Such a field tilts a slab's levels, and makes its energy depend on its thickness. So its figures are unreliable, and none is given as a value."], "on_the_method": {"known_error": "None applies, since it gives no value."}}, "run_times": {"this_property": ["The learned potential PET-OMat, first guess at the structure, which DFT may not use (34 atoms): 12 s on 4 vCPUs (AMD EPYC).", "The learned potential PET-OMat, screening and relaxations of candidate slabs, 7 runs: from 7 s (at most 128 atoms) to 7.6 min (at most 200 atoms, 10 faces) on 16 vCPUs (AMD EPYC), summing to 15 min.", "r²SCAN single point, 27 runs: from 15 s (68 atoms, 49 k-points, cell with vacuum) to 10 min (204 atoms, 36 k-points, cell with vacuum) on 16 vCPUs (AMD EPYC), summing to 1.8 h.", "r²SCAN single point, 4 runs (34 atoms): from 21 s (49 k-points) to 46 s (70 k-points) on 4 vCPUs (AMD EPYC), summing to 2.4 min.", "r²SCAN relaxation in a fixed cell, 9 runs (cell with vacuum): from 81 s (136 atoms, 6 k-points, 7 steps) to 5.1 min (204 atoms, 12 k-points, 7 steps) on 16 vCPUs (AMD EPYC), summing to 26 min.", "HSE06 single point with band energies (34 atoms, 64 k-points, bands at 1 k-point): 60 s on 16 vCPUs (AMD EPYC).", "r²SCAN single point with band energies, 2 runs (34 atoms, bands at 1 k-point): 14 s (49 k-points) and 15 s (64 k-points) on 4 vCPUs (AMD EPYC).", "HSE06 single point, 3 runs (136 atoms, 7 k-points, cell with vacuum): 8.4 to 13 min each on 16 vCPUs (AMD EPYC), summing to 33 min.", "Together these used 49 vCPU-hours.", "These runs were for 7 cuts of its faces together."]}}